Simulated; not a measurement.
{"formula": "Rb2PdF6", "space_group": "Fm-3m", "property": "point defect", "of": {"defect": "Ba on Rb's site"}, "method": {"name": "r²SCAN supercell at one k-point, searched from several starting structures in PBEsol, relaxed in VASP, given its energies by single points in our DFT code, corrected for its size, and set against HSE06's band edges", "program": "VASP 6.6.1 for the supercells' structures, with our DFT code for their energies, our DFT code for the band edges and the permittivity, and pydefect 0.10.1 for the correction", "known_error": "Twenty donors' levels were 0.15 eV from measured ones on average, but the seven deeper than 0.1 eV were 0.4 off and the worst 1.4; formation energies were 0.5 eV off for Schottky and Frenkel pairs, nearly all in halides, and a like calculation of neutral oxygen vacancies was 0.8 eV off. All those tests but the oxygen vacancies' had VASP's energies for the supercells, and not our DFT code's. The cells weren't relaxed again in our DFT code, which would usually change the energies only slightly. A capture's relaxation and emission peak are more sensitive to that."}, "notes": ["Charges from +1 to −1 were calculated, in a supercell of 54 atoms whose images lie 10.5 Å apart. There, at one mean-value k-point, away from Γ, VASP relaxed ten defect structures with PBEsol, and then, with r²SCAN, the best at each charge that the defect held. A relaxation stops, often at its first step in the second functional, once it is predicted to gain under 4 meV more in the first or 8 meV in the second, and that gain is counted. One that runs out of steps may have up to 50 meV left. The size correction (after Kumagai and Oba) uses a static permittivity of 4.9.", "Only the nearest neighbours are listed, so longer bonds may be left out. In such a compound of Pd, HSE06's gap may be too wide as well as too narrow, and the levels' depths err with it. The edges' error also passes into the formation energies of charged states, and of those with a shallow or localised carrier.", "The remaining notes are on the crystal's structure and ground state.", "In our tests on compounds of Rh, Ir, Pd, Pt or Au with oxygen or a halogen, the gap in r²SCAN was typically 30 to 50% narrower than HSE06's, which may itself be too wide."], "caution": "Some of these results are doubtful; see the notes after them.", "values": {"host_band_gap_eV": 4.61, "stable_charges": [1, 0], "further_charges_may_be_stable": true, "transition_levels": [{"charges": "+1/0", "above_valence_band_eV": 2.27, "below_conduction_band_eV": 2.34, "kind": "electron localised at the defect"}], "formation_energy_with_fermi_level_at_valence_band_top_eV": {"+1": -2.83, "0": -0.56}, "formation_energy_with_fermi_level_in_mid_gap_eV": -0.56, "growth_for_these_energies": {"favours_the_defect": "most", "chemical_potentials_from_elements_at_0_K_eV": {"Ba": -8.52, "Rb": -4.3}, "in_equilibrium_with": ["solid Ba₂PdF₆ from the Materials Project"]}, "unpaired_electrons": {"+1": 0, "0": 1}, "capture_of_a_carrier": {"charge_before": 0, "captures": "hole", "zero_phonon_line_eV": 2.27, "relaxation_energy_eV": 1.52, "mean_phonon_energy_meV": 43, "huang_rhys_factor": 35.3, "classical_barrier_to_nonradiative_capture_eV": 0.09, "emission_peak_if_radiative_eV": 0.75, "emission_width_at_300_K_eV": 0.73}}, "structure": {"cell": {"a": 8.538}, "sites": [["Rb", "8c", 0.25, 0.25, 0.25], ["Pd", "4a", 0, 0, 0], ["F", "24e", 0.2246, 0, 0]], "relaxed_in": "r²SCAN", "starting_structure": "a calculated one from the Materials Project"}, "ground_state": {"method": "r²SCAN", "program": "our DFT code", "energy_above_hull_meV_per_atom": 0, "magnetic_order": "none"}, "notes_on_the_results": {"notes": ["Its formation energy is below zero at every Fermi level, so either the crystal takes up this defect in bulk, or a competing phase that would limit it isn't listed.", "Aligned by the mean electrostatic potential, HSE06's valence-band top lies 1.32 eV below r²SCAN's, and its conduction-band bottom 0.54 eV above r²SCAN's, whose gap is 2.75 eV with the supercell's settings. Unless it is said below, a deep level stays put while those edges move, so its depth changes by that edge's shift.", "The formation energies and levels are from single points in our DFT code with r²SCAN, at the same k-point, on the structures that VASP relaxed: the perfect cell's and the defect's at charges of +1, 0 and −1, and also as the trapped electron distorts it. The elements' energies are our DFT code's too, as the chemical potentials are. The structures, the spins, the orbitals that decide which states count and the relaxation that follows a capture are VASP's. So are r²SCAN's own gap and band edges above, and the energy by which the perfect crystal traps a carrier, which therefore compares only roughly with the energies here.", "At the level (+1/0) the electron is localised on a single Pd (one with 6 F neighbours). Its energy is taken from the orbital that it fills, in the distorted cell with that orbital empty, since r²SCAN would spread it out, and moves with the conduction-band bottom from r²SCAN to HSE06. It isn't known whether the defect can turn negative, since no starting structure put a second electron into the first one's distortion.", "At a charge of +1, it has 12 F at 2.84 to 2.87 Å, where Rb had 12 F at 3.03 Å. At a charge of 0 the defect has the localised electron. 55% of its orbital is on one Pd, with 32% in all on two F nearby. The Pd's 6 bonds to F, of 1.92 Å, lengthen by between 0.04 and 0.22 Å.", "At a charge of 0 the defect can capture a hole from the valence-band top, which frees 2.27 eV. The atoms then move, by 4.0 amu^½ Å in mass-weighted distance, and give 1.52 eV to phonons, so the emission peaks at 0.75 eV. Of that relaxation, 0.50 eV is the correction for the cell's size, mostly for the ions' polarisation beyond it. The motion and its forces are only those within the cell. By the forces that set off that motion, the phonons' mean energy is 43 meV, and so the Huang–Rhys factor is 35. That makes the band 0.60 eV wide at half its height in the cold, and 0.73 eV at 300 K. The two states' parabolas cross 0.09 eV up, which is the classical barrier to capture without light. Any error in HSE06's gap passes into these energies. Stiff modes rule the phonons' mean energy, so the Huang–Rhys factor is a lower bound. The hole is taken from its band's edge, though by this method it first traps itself in this crystal, by 0.88 eV, which would lower the zero-phonon line by as much. In our tests in GaN, this method's emission peaks were 0.15 to 0.9 eV too low.", "At a charge of −1 the extra electrons spread widely from each of the search's usual starting structures that settled in PBEsol, whose conduction band lies too low. A DX centre isn't ruled out.", "By this method an electron also traps itself in the perfect crystal, by 1.33 eV, so no more than the rest of its depth binds it to the defect.", "F₂ is taken as no richer than at 1000 K and 1 bar, and all else is at 0 K. With the Fermi level less than 2.83 eV above the valence-band top its energy is below zero, so it would form until it had pushed the Fermi level back.", "Another form of this crystal is 2 meV per atom lower, so this one may be unstable to a distortion that this supercell can't hold."]}, "run_times": {"this_property": ["Our DFT code, r²SCAN single point (9 atoms, 4×4×4 k-mesh): 6 s on 4 vCPUs (AMD EPYC).", "Our DFT code, HSE06 single point (9 atoms, 4×4×4 k-mesh): 11 s on 16 vCPUs (AMD EPYC).", "Our DFT code, r²SCAN single point with band energies (9 atoms, 5×5×5 k-mesh, bands at 4 k-points): 7 s on 4 vCPUs (AMD EPYC).", "Our DFT code, r²SCAN DFPT Γ-point phonons, permittivity and Born charges with their ground state (9 atoms, 5×5×5 k-mesh, further k-points of its own for the field's response): 17 s on 16 vCPUs (AMD EPYC).", "pydefect, finite-size charge corrections, 20 runs: 2 to 3 s each on 4 vCPUs (AMD EPYC), summing to 44 s.", "Our DFT code, r²SCAN single point, 5 runs (54 atoms, 1 k-point): from 39 s (charged cell) to 2.3 min on 4 vCPUs (Intel Xeon), summing to 6.5 min.", "Our DFT code, r²SCAN single point with band energies (9 atoms, 5×5×5 k-mesh, bands at 16 k-points): 10 s on 4 vCPUs (Intel Xeon).", "Its runs, timed or not, include those on the perfect crystal, and any on an element, but not those behind its hull of competing phases."]}}